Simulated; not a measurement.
{"material": "amorphous SiO₂/largely crystalline HfO₂ with an oxide layer of 75% Y and 25% B", "family": "dipole layers between amorphous silica and largely crystalline hafnia", "design": {"dopant": "Y", "codopant": "B", "share": 25}, "added_cations_1e14_per_cm2": {"B": 1.81, "Y": 5.44}, "method": "Learned potentials made this structure. NEP89 quenched the two films, and PET-MAD relaxed them, and then, with every mass set to 25 u, melted the middle of the stack at 5000 K, held it at 3200 K for 4.5 ps, cooled it to 1400 K in 9 ps and then to 100 K, and relaxed it. r²SCAN at 500 eV (PAW, Γ point, dipole correction) then relaxed it for up to 12 steps, towards 0.12 eV/Å. Atoms tagged 0 stayed where the potentials put them, and those tagged 2 moved as one body. The undoped stacks' and crystalline oxides' values were calculated beforehand in the DFT code, with the same PAW files. A threshold shift is the vacuum step of a blank, which is the same stack with a layer of HfO₂, less this stack's.", "check_against_measurements": "This method missed its check: for six elements, differences between mean shifts were 0.32 V off, where 0.25 was allowed and predicting no change gives 0.44. That supports a large change's direction, and not its size. The other quantities are unchecked. No measured shift was compared for B. Measured with Y alone, in other stacks: −0.14 V for 0.1 nm of its oxide, and −0.22 V for 0.7 nm (Zheng et al., IEEE Transactions on Electron Devices, 2022).", "limits": "There is no silicon channel, gate metal or fixed charge, and the layer was put at the interface by hand. The potentials have no explicit long-range electrostatics. PET-MAD's energies favour large dipoles more than r²SCAN's do, so it probably exaggerates differences between layers. The slab's free faces can set its gap. The melt's height is fixed by an assumed volume for each oxide, which the added thickness mostly repeats.", "note": "This is one small glass. Its step scatters from glass to glass by 0.6 to 1.2 V, depending on the layer, so only the mean of many is a prediction. A state's shares are as the DFT code divides it among the atoms, and another division would give other shares.", "zero_of_the_shifts": "The blank only adds HfO₂ to HfO₂, which should shift nothing, yet its vacuum step lies 0.26 ± 0.05 V from that of the stack with no layer, for an unknown cause. So the zero of these shifts is unsure by about that much, and those from the blank were mostly more negative than the measured ones.", "threshold_shift_of_all_cells_V": {"mean": -0.289, "standard_error": 0.069, "cells": 127, "mean_from_the_stack_with_no_layer": -0.021}, "r2SCAN": {"vacuum_step_hafnia_less_silica_eV": -1.237, "slab_gap_eV": 4.126, "highest_filled_state_shares": {"Si": 0.0, "O": 0.96, "Hf": 0.04, "Y": 0.0, "B": 0.0}, "lowest_empty_state_shares": {"Si": 0.0, "O": 0.52, "Hf": 0.46, "Y": 0.02, "B": 0.0}, "threshold_shift_V": -0.307, "largest_force_left_eV_per_angstrom": 0.08, "dopants": {"B": {"effective_coordination_number": 2.95, "oxygen_bond_angstrom": 1.363, "share_of_its_oxygens_on_Si": 0.5, "share_of_its_oxygens_on_Hf": 0.33}, "Y": {"effective_coordination_number": 5.04, "oxygen_bond_angstrom": 2.229, "share_of_its_oxygens_on_Si": 0.48, "share_of_its_oxygens_on_Hf": 0.52}}, "Si_O_Si_bridges": 40, "oxygens_on_one_Si": 16, "O_O_bonds": 0}, "structure_from_the_learned_potentials": {"cell_angstrom": [10.5, 10.5, 29.0], "elements": "Si O Si Si Si O O O O Si O O Si O O O O O Si O O Si O O Si Si O Si O Si O O O O Si O O Si O Si O O O Si Si O Si Si Si O Si O O O Si O O O O O O O O Si O O O O O Si O O Hf O Hf O O O O O O Hf O O O Hf Hf O Hf O O Hf Hf Hf O O Hf O Hf O O Hf Hf Hf O Hf O O O Hf O O Hf Hf Hf O O O O O O Hf O O Hf O O O O O O O O O O Hf O O Hf Hf O O O O O O O O O O O Y O Y B B Y O O O Y Y O Y", "tags": "00001001110001000001110011011001110110111000011011000011100110111100100022121212221221212222211121112112212222112212212112211122222111111211111111111111111111111111", "positions_angstrom": [[8.664, 9.329, 6.232], [10.185, 8.838, 6.171], [7.684, 6.596, 6.085], [7.259, 2.282, 8.511], [9.452, 7.676, 11.058], [2.057, 10.131, 6.153], [5.978, 1.662, 7.718], [1.232, 5.699, 12.335], [5.551, 6.596, 14.857], [2.724, 2.352, 9.107], [9.453, 3.037, 5.239], [3.985, 9.291, 7.629], [4.941, 5.082, 6.259], [9.969, 0.8, 11.122], [10.035, 4.465, 7.488], [1.264, 8.725, 8.217], [8.048, 9.364, 7.752], [1.68, 3.224, 8.285], [7.469, 8.053, 8.552], [5.706, 8.529, 12.757], [3.181, 7.854, 9.639], [5.957, 9.694, 11.577], [6.226, 5.941, 5.742], [8.746, 0.332, 5.622], [5.197, 4.36, 9.2], [0.014, 5.062, 11.464], [8.416, 2.32, 7.396], [8.337, 0.976, 11.225], [4.078, 3.182, 9.405], [5.539, 1.998, 6.172], [4.389, 0.881, 5.901], [10.057, 3.741, 12.217], [0.162, 6.104, 17.635], [7.811, 1.495, 9.787], [3.386, 0.126, 6.943], [5.084, 0.438, 12.127], [0.532, 4.842, 9.943], [2.026, 5.938, 6.106], [9.602, 8.59, 12.358], [5.843, 8.114, 14.374], [6.685, 3.704, 9.076], [6.88, 1.986, 5.249], [7.811, 8.13, 5.484], [4.512, 8.522, 8.93], [0.859, 4.606, 8.402], [7.853, 1.909, 12.464], [1.095, 0.762, 11.2], [1.22, 8.806, 6.596], [2.43, 6.531, 12.956], [5.076, 5.401, 10.424], [9.922, 4.499, 5.859], [8.8, 5.603, 5.463], [1.813, 5.718, 7.707], [5.887, 7.891, 8.411], [9.081, 5.862, 17.574], [0.479, 3.214, 17.966], [7.173, 8.685, 15.043], [4.932, 5.23, 7.862], [3.539, 5.602, 5.64], [2.114, 8.11, 13.065], [1.745, 9.866, 10.629], [0.9, 5.006, 5.342], [5.171, 9.323, 10.217], [1.661, 8.49, 9.732], [8.212, 7.999, 10.001], [0.432, 7.642, 10.312], [4.967, 3.49, 5.948], [1.839, 7.519, 5.853], [7.503, 10.087, 11.439], [8.409, 1.913, 5.825], [7.998, 6.759, 7.7], [3.024, 1.074, 8.186], [6.165, 5.22, 22.236], [7.277, 3.47, 21.945], [2.1, 1.859, 18.533], [9.998, 10.468, 21.748], [0.118, 2.361, 15.038], [7.607, 1.721, 23.759], [8.561, 10.15, 18.142], [4.798, 1.717, 23.711], [9.997, 3.463, 21.743], [3.501, 10.467, 23.334], [4.598, 3.964, 12.248], [2.029, 10.466, 21.942], [7.278, 10.472, 21.946], [9.82, 3.52, 19.645], [0.913, 1.717, 22.224], [1.132, 9.094, 19.939], [0.915, 8.717, 22.227], [2.356, 8.718, 23.757], [2.356, 1.72, 23.75], [8.753, 3.467, 23.332], [0.915, 5.216, 22.226], [6.986, 1.438, 18.19], [9.977, 7.923, 15.685], [8.806, 1.771, 19.408], [6.166, 8.721, 22.234], [5.246, 8.409, 19.519], [6.39, 6.894, 19.076], [6.007, 5.212, 20.095], [4.749, 10.47, 21.751], [3.143, 8.83, 19.239], [1.766, 5.248, 18.391], [8.752, 10.47, 23.334], [7.609, 5.218, 23.761], [3.909, 0.114, 16.428], [10.05, 1.718, 23.704], [4.799, 5.219, 23.71], [2.027, 6.967, 21.943], [6.162, 1.72, 22.235], [2.662, 1.797, 16.589], [5.764, 0.334, 17.089], [3.501, 6.966, 23.335], [3.499, 3.467, 23.334], [10.09, 0.017, 19.574], [9.996, 6.966, 21.744], [4.799, 8.717, 23.707], [3.116, 3.579, 19.036], [2.356, 5.217, 23.756], [2.527, 3.776, 14.448], [9.408, 10.468, 15.47], [8.755, 6.968, 23.335], [7.609, 8.724, 23.761], [0.613, 0.47, 17.91], [9.873, 1.492, 16.655], [8.11, 2.291, 16.732], [4.748, 6.968, 21.751], [10.051, 5.215, 23.7], [4.748, 3.468, 21.752], [2.028, 3.469, 21.939], [10.051, 8.713, 23.703], [5.888, 3.206, 17.82], [8.152, 7.258, 17.933], [0.786, 1.688, 20.14], [5.511, 6.203, 17.538], [8.534, 8.884, 16.44], [8.538, 5.235, 16.188], [7.277, 6.971, 21.951], [2.065, 1.845, 14.602], [5.038, 3.525, 19.599], [0.798, 4.926, 20.099], [8.604, 4.885, 18.826], [9.262, 6.103, 11.458], [1.568, 0.811, 12.77], [4.53, 8.947, 15.011], [4.097, 1.255, 14.468], [2.086, 10.261, 15.022], [2.887, 6.839, 18.682], [1.937, 1.926, 10.463], [2.791, 4.984, 16.532], [6.025, 1.839, 20.014], [6.505, 4.644, 16.15], [3.385, 0.355, 18.744], [3.44, 9.86, 13.214], [4.496, 5.156, 11.662], [2.575, 4.878, 15.179], [8.901, 3.254, 13.873], [3.816, 6.236, 12.211], [3.209, 8.899, 17.263], [6.82, 3.578, 14.376], [0.239, 9.102, 14.11], [3.83, 7.046, 16.363], [2.56, 6.149, 14.581], [5.588, 2.358, 13.117]]}, "structure_after_r2SCAN": {"cell_angstrom": [10.5, 10.5, 29.0], "elements": "Si O Si Si Si O O O O Si O O Si O O O O O Si O O Si O O Si Si O Si O Si O O O O Si O O Si O Si O O O Si Si O Si Si Si O Si O O O Si O O O O O O O O Si O O O O O Si O O Hf O Hf O O O O O O Hf O O O Hf Hf O Hf O O Hf Hf Hf O O Hf O Hf O O Hf Hf Hf O Hf O O O Hf O O Hf Hf Hf O O O O O O Hf O O Hf O O O O O O O O O O Hf O O Hf Hf O O O O O O O O O O O Y O Y B B Y O O O Y Y O Y", "tags": "00001001110001000001110011011001110110111000011011000011100110111100100022121212221221212222211121112112212222112212212112211122222111111211111111111111111111111111", "positions_angstrom": [[8.664, 9.329, 6.232], [10.185, 8.838, 6.171], [7.684, 6.596, 6.085], [7.259, 2.282, 8.511], [9.442, 7.657, 11.037], [2.057, 10.131, 6.153], [5.978, 1.662, 7.718], [1.166, 5.68, 12.317], [5.424, 6.566, 14.776], [2.726, 2.352, 9.1], [9.453, 3.037, 5.239], [3.985, 9.291, 7.629], [4.941, 5.082, 6.259], [9.938, 0.793, 11.075], [10.035, 4.465, 7.488], [1.264, 8.725, 8.217], [8.048, 9.364, 7.752], [1.68, 3.224, 8.285], [7.469, 8.053, 8.552], [5.65, 8.502, 12.698], [3.182, 7.849, 9.639], [5.937, 9.688, 11.557], [6.226, 5.941, 5.742], [8.746, 0.332, 5.622], [5.201, 4.354, 9.192], [-0.039, 5.033, 11.445], [8.416, 2.32, 7.396], [8.308, 0.974, 11.229], [4.086, 3.172, 9.391], [5.539, 1.998, 6.172], [4.389, 0.881, 5.901], [9.992, 3.722, 12.201], [0.06, 6.006, 17.465], [7.78, 1.493, 9.794], [3.386, 0.126, 6.943], [5.068, 0.428, 12.111], [0.508, 4.826, 9.936], [2.026, 5.938, 6.106], [9.58, 8.581, 12.324], [5.741, 8.084, 14.309], [6.695, 3.71, 9.066], [6.88, 1.986, 5.249], [7.811, 8.13, 5.484], [4.512, 8.522, 8.93], [0.859, 4.606, 8.402], [7.831, 1.9, 12.472], [1.059, 0.755, 11.16], [1.22, 8.806, 6.596], [2.368, 6.524, 12.904], [5.084, 5.382, 10.429], [9.922, 4.499, 5.859], [8.8, 5.603, 5.463], [1.813, 5.718, 7.707], [5.887, 7.891, 8.411], [8.976, 5.793, 17.393], [0.348, 3.159, 17.823], [7.073, 8.62, 14.995], [4.932, 5.23, 7.862], [3.539, 5.602, 5.64], [2.071, 8.104, 12.994], [1.727, 9.857, 10.616], [0.9, 5.006, 5.342], [5.148, 9.357, 10.193], [1.657, 8.472, 9.727], [8.205, 7.997, 9.994], [0.427, 7.618, 10.298], [4.967, 3.49, 5.948], [1.839, 7.519, 5.853], [7.484, 10.077, 11.435], [8.409, 1.913, 5.825], [7.998, 6.759, 7.7], [3.024, 1.074, 8.186], [5.934, 5.18, 22.08], [7.046, 3.43, 21.79], [1.952, 1.817, 18.433], [9.767, 10.428, 21.592], [0.017, 2.348, 14.963], [7.377, 1.681, 23.604], [8.424, 10.005, 18.078], [4.568, 1.678, 23.556], [9.766, 3.423, 21.588], [3.27, 10.427, 23.179], [4.46, 3.925, 12.193], [1.798, 10.427, 21.787], [7.048, 10.432, 21.791], [9.68, 3.464, 19.491], [0.683, 1.677, 22.069], [0.981, 9.043, 19.801], [0.684, 8.677, 22.072], [2.126, 8.678, 23.602], [2.125, 1.68, 23.595], [8.522, 3.428, 23.177], [0.684, 5.176, 22.07], [6.819, 1.454, 18.015], [9.91, 7.857, 15.586], [8.663, 1.739, 19.114], [5.935, 8.682, 22.078], [5.184, 8.383, 19.488], [6.329, 6.877, 18.997], [5.856, 5.18, 19.947], [4.518, 10.43, 21.596], [3.039, 8.8, 19.194], [1.655, 5.218, 18.296], [8.522, 10.43, 23.179], [7.379, 5.179, 23.606], [3.758, 0.084, 16.354], [9.82, 1.678, 23.549], [4.569, 5.179, 23.555], [1.796, 6.927, 21.788], [5.932, 1.681, 22.08], [2.544, 1.782, 16.507], [5.623, 0.296, 16.972], [3.271, 6.927, 23.18], [3.268, 3.427, 23.179], [9.944, -0.066, 19.414], [9.765, 6.926, 21.588], [4.568, 8.677, 23.552], [2.959, 3.547, 18.929], [2.125, 5.177, 23.601], [2.412, 3.775, 14.384], [9.361, 10.416, 15.41], [8.524, 6.928, 23.18], [7.378, 8.684, 23.606], [0.484, 0.427, 17.782], [9.74, 1.499, 16.566], [7.935, 2.21, 16.493], [4.517, 6.928, 21.596], [9.82, 5.176, 23.545], [4.517, 3.428, 21.597], [1.797, 3.429, 21.784], [9.82, 8.673, 23.548], [5.745, 3.214, 17.668], [8.073, 7.18, 17.779], [0.581, 1.664, 19.997], [5.41, 6.249, 17.462], [8.473, 8.828, 16.34], [8.437, 5.173, 15.996], [7.046, 6.931, 21.796], [1.968, 1.85, 14.523], [4.886, 3.506, 19.452], [0.611, 4.896, 19.952], [8.467, 4.803, 18.623], [9.222, 6.088, 11.433], [1.503, 0.792, 12.732], [4.436, 8.925, 14.937], [3.991, 1.268, 14.385], [2.035, 10.236, 14.961], [2.752, 6.821, 18.615], [1.931, 1.913, 10.45], [2.718, 4.967, 16.465], [5.86, 1.823, 19.85], [6.352, 4.696, 16.016], [3.236, 0.328, 18.669], [3.38, 9.866, 13.131], [4.427, 5.13, 11.626], [2.488, 4.875, 15.114], [8.798, 3.341, 13.878], [3.748, 6.217, 12.157], [3.123, 8.871, 17.224], [6.697, 3.656, 14.25], [0.203, 9.092, 14.076], [3.718, 7.04, 16.305], [2.478, 6.146, 14.527], [5.506, 2.356, 13.07]]}, "run_times": ["melt and quench of 2 cells with the learned potential PET-MAD, 64 runs (164 atoms): 1,966 to 5,581 s each on 4 vCPUs (AMD EPYC, Intel Xeon).", "r²SCAN relaxation, 127 runs (164 atoms): 121 to 955 s each on 16 vCPUs (AMD EPYC, Intel Xeon).", "HSE06 single point, 4 runs (164 atoms): 541 to 671 s each on 16 vCPUs (AMD EPYC)."]}